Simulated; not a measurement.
{"formula": "NpPo", "space_group": "R-3m", "property": "Bader charges", "method": {"name": "r²SCAN+rVV10, with Bader's analysis of the density", "program": "our DFT code", "known_error": "In our tests on over 100 crystals, our DFT code's and VASP's mean charges of an element differed by 0.01 e in the median, and by about 0.3 e at most, in perchlorates, where our DFT code's match a calculation with all the electrons."}, "notes": ["A Bader charge is not an oxidation state: in a salt it's usually smaller, and in an alloy it also counts how the atoms share the space.", "Our own script averages the atoms' charges, and gives any maximum of the density on a bond between two like atoms of a non-metal or metalloid to those atoms.", "Electrons between the atoms, as in an electride, count as an atom's unless the density has a maximum there.", "The values leave out spin–orbit coupling.", "The remaining notes are on the crystal's structure and ground state.", "Three compounds that might be among its lowest competing phases, Np₅Po₃ (structure by analogy, space group P6_3/mcm, with 16 atoms in its primitive cell), Np₃Po₄ (structure by analogy, space group I-43d, with 14 atoms in its primitive cell) and Np₂Po₃ (structure by analogy, space group I-42d, with 40 atoms in its primitive cell), went uncalculated, so the energy above the hull may be too low.", "Nearly all the compounds of Po from which the hull is built are copies of like elements' compounds, so a missing competing phase is likelier than usual.", "A partly filled 5f shell has several states in r²SCAN, and a calculation can end in one that is up to 0.1 eV per atom above the lowest, with another gap and another ranking of the magnetic orders. In our tests, r²SCAN's volumes for metals with moments on uranium, plutonium or americium ran from 6% too small to 15% too large. An order of the 5f electrons can distort a crystal far more here than it really does: in our tests it strained a cubic one by 3.5%.", "The ground state's moments on neptunium are the spins alone, without the orbital moments that spin–orbit coupling brings. The real moments on neptunium, and their order, may be quite different, and in many such metals they vanish.", "DFT can miss strong correlation in the 5f bands of neptunium, so the real states at the Fermi level may be quite different.", "r²SCAN+rVV10 can give a metal moments that are too large, or that the real one lacks, and can choose the wrong order."], "structure": {"cell": {"a": 4.46, "c": 11.658}, "sites": [["Np", "3a", 0, 0, 0], ["Po", "3b", 0, 0, 0.5]], "relaxed_in": "r²SCAN+rVV10", "starting_structure": "a guess, made by putting other elements into another crystal's structure, with its cell estimated from like compounds, by learned potentials and a fit to DFT's volumes"}, "values": {"mean_charges_e": {"Np": 1.32, "Po": -1.32}, "mean_basin_volumes_Å3": {"Np": 25.8, "Po": 41.1}}, "ground_state": {"method": "r²SCAN+rVV10", "program": "our DFT code", "energy_above_hull_meV_per_atom": 11, "magnetic_order": "antiferromagnetic"}, "notes_on_the_results": {"notes": ["The remaining notes are on the crystal's structure and ground state.", "The crystal's relaxation began in space group Fm-3m with 2 atoms in the primitive cell, and didn't keep that symmetry."]}, "run_times": {"this_property": ["Our DFT code, r²SCAN+rVV10 single point with Bader charges (4 atoms, 1,728 k-points, spin-polarised): 29 s on 16 vCPUs (Intel Xeon)."]}}